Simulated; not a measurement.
{"formula": "C12H18Br2N2O2", "space_group": "P-1", "property": "spin–orbit splittings at the band edges", "method": {"name": "r²SCAN with spin–orbit coupling", "program": "dft", "known_error": "In our tests on 11 semiconductors with no atom heavier than tellurium, r²SCAN's split-off energies were typically 5% under the measured ones (in Carrier and Wei, arXiv:cond-mat/0403409), while its gaps are usually too narrow, and its spin splittings have had only one test against measurement (Sakano et al., arXiv:1205.3005)."}, "notes": ["The bands, and so the gap, were made self-consistent with spin–orbit coupling, with no atom moved.", "The crystal has an inversion, which with time reversal keeps every level twofold, so no band's spins are split.", "Coordinates of k are in the reciprocal axes of the conventional cell."], "caution": "The crystal's structure or ground state is in some doubt; see the notes after the results.", "structure": {"cell": {"a": 7.012, "b": 9.943, "c": 11.174, "alpha": 107.37, "beta": 99.19, "gamma": 94.09}, "sites": [["C", "2i", 0.0122, 0.2139, 0.3024], ["C", "2i", 0.0242, 0.0743, 0.3027], ["C", "2i", 0.0465, 0.1863, 0.811], ["C", "2i", 0.0709, 0.0474, 0.8081], ["C", "2i", 0.1018, 0.3255, 0.4074], ["C", "2i", 0.1329, 0.0549, 0.4114], ["C", "2i", 0.1251, 0.2983, 0.9187], ["C", "2i", 0.1864, 0.0283, 0.915], ["C", "2i", 0.2171, 0.1702, 0.5147], ["C", "2i", 0.264, 0.1438, 0.02], ["C", "2i", 0.2728, 0.4238, 0.6275], ["C", "2i", 0.2943, 0.3966, 0.1375], ["H", "2i", 0.0387, 0.7886, 0.2676], ["H", "2i", 0.0685, 0.7608, 0.7777], ["H", "2i", 0.1001, 0.4358, 0.4115], ["H", "2i", 0.11, 0.4081, 0.9265], ["H", "2i", 0.1544, 0.9506, 0.4189], ["H", "2i", 0.165, 0.4314, 0.1746], ["H", "2i", 0.1557, 0.4449, 0.6817], ["H", "2i", 0.2181, 0.9244, 0.9189], ["H", "2i", 0.2988, 0.1608, 0.6022], ["H", "2i", 0.3159, 0.5163, 0.6002], ["H", "2i", 0.3533, 0.136, 0.106], ["H", "2i", 0.3685, 0.4822, 0.1134], ["H", "2i", 0.3914, 0.3626, 0.2056], ["H", "2i", 0.3961, 0.3963, 0.6836], ["H", "2i", 0.3934, 0.7935, 0.2896], ["H", "2i", 0.4104, 0.786, 0.1512], ["H", "2i", 0.4223, 0.8222, 0.6404], ["H", "2i", 0.4953, 0.0265, 0.2691], ["O", "2i", 0.4698, 0.8356, 0.2409], ["O", "2i", 0.4894, 0.8737, 0.727], ["N", "2i", 0.2003, 0.3031, 0.5117], ["N", "2i", 0.2298, 0.2757, 0.021], ["Br", "2i", 0.2572, 0.6652, 0.9471], ["Br", "2i", 0.2658, 0.6928, 0.4272]], "relaxed_in": "r²SCAN+rVV10", "starting_structure": "a measured one from the Crystallography Open Database"}, "values": {"r²SCAN_gap_without_the_coupling_eV": 1.93, "r²SCAN_gap_with_the_coupling_eV": 1.84, "valence_top_at": "near k = (0.13, 0.33, −0.04)", "conduction_bottom_at": "zone-boundary point k = (0.5, 0, −0.5)", "valence_spin_splitting_meV": 0, "valence_spin_splitting_coefficient_α_eV_Å": 0, "conduction_spin_splitting_meV": 0, "conduction_spin_splitting_coefficient_α_eV_Å": 0}, "ground_state": {"method": "r²SCAN+rVV10", "program": "dft", "energy_above_hull_meV_per_atom": 173, "magnetic_order": "none"}, "notes_on_the_results": {"notes": ["Without the coupling, neither edge is a threefold level that lies clear of the other bands, so no split-off energy is given.", "The remaining notes are on the crystal's structure and ground state.", "In our tests on crystals of molecules, so narrow a gap in r²SCAN+rVV10 was typically 25 to 40% narrower than HSE06's, which may itself be too narrow."]}, "run_times": {"this_property": ["r²SCAN single point, 2 runs (72 atoms): 15 s (18 k-points) and 41 s (60 k-points) on 16 vCPUs (Intel Xeon).", "r²SCAN single point with band energies, 2 runs (72 atoms, 18 k-points): 14 s (bands at 22 k-points) and 45 s (bands at 81 k-points) on 16 vCPUs (Intel Xeon).", "r²SCAN+SOC single point with band energies (72 atoms, 18 k-points, with a search for the band edges over many further k-points): 48 s on 16 vCPUs (Intel Xeon).", "Together these used 43 vCPU-minutes."]}}